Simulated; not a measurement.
{"formula": "Ti2VSb", "space_group": "P4_2/mmc", "property": "magnetocrystalline anisotropy and orbital moments", "method": {"name": "r²SCAN with spin–orbit coupling, by second variation with a local stand-in for r²SCAN's exchange–correlation kernel in the spins' response", "program": "dft", "known_error": "On 20 ferromagnetic metals in our tests, given their measured structures and orders, it had the measured easy direction for 15 and the anisotropy constant within a factor of two for 10, but another order can reverse its sign."}, "notes": ["Orbital moments are means over a site's atoms, within atomic spheres, in second variation, and positive where parallel to the atom's spin.", "The finest k-mesh has 1,400 points, with 152 empty bands and a smearing of 0.1 eV.", "The anisotropy is for 0 K, and includes the dipolar energy. We haven't tested the orbital moments against measurements.", "The remaining notes are on the crystal's structure and ground state.", "r²SCAN can give a metal moments that are too large, or that the real one lacks, and can choose the wrong order."], "structure": {"cell": {"a": 5.12, "c": 5.175}, "sites": [["Ti", "4j", 0.2518, 0, 0], ["V", "2f", 0.5, 0.5, 0.25], ["Sb", "2c", 0, 0.5, 0]], "relaxed_in": "r²SCAN", "starting_structure": "a calculated one from the Open Quantum Materials Database"}, "values": {"anisotropy_constant_MJ_per_m3": -0.15, "anisotropy_energy_meV_per_magnetic_atom": -0.064, "easy_plane_at_right_angles_to": "c", "direction_is_clear_of_the_k_point_error": true, "orbital_moments_μB": {"spins along c": {"V": -0.016}, "spins along a": {"V": -0.02}}}, "ground_state": {"method": "r²SCAN", "program": "dft", "energy_above_hull_meV_per_atom": 34, "magnetic_order": "antiferromagnetic"}, "notes_on_the_results": {"notes": ["In the calculated order, spins are opposed in all of the V–V pairs at 2.59 Å. The real crystal's pattern can be another.", "Spin–orbit coupling is added to the collinear state by second variation. In r²SCAN the spin moments within atomic spheres are V ±1.79 μB.", "The spins lie in the plane at right angles to c. Along c they cost 0.064 meV per magnetic atom more, so K = −0.150 MJ/m³, to within about 0.004 from the k-points and their smearing.", "In meV per magnetic atom, the energy along a less that along c is made of −0.0314 from spin–orbit coupling in second variation and −0.0321 from the dipolar fields of every atom's moment (without a sample's shape). Half the change in each element's spin–orbit energy is Ti −0.0030, V −0.0144, Sb −0.0138. That splits what two elements cause together equally between them, and would add up to the first part if second order were exact."]}, "run_times": {"this_property": ["r²SCAN single point with force-theorem magnetic anisotropy, 2 runs (16 atoms, 175 k-points, spin-polarised): 41 s and 2.4 min (1,400-point k-mesh for the non-self-consistent bands) on 16 vCPUs (AMD EPYC).", "pymatgen, Ewald sums of magnetic dipoles: 1 s on 4 vCPUs (AMD EPYC).", "Together these used 49 vCPU-minutes."]}}